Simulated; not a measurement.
{"formula": "C13H7Cl2F4Hg2NO2", "space_group": "P2_1", "property": "electric field gradients and quadrupole couplings", "method": {"name": "r²SCAN+rVV10", "program": "dft", "known_error": "These runs use's own PAW data, which differ from the ground state's."}, "notes": ["The gradients are for atoms at rest. Vzz is the tensor's principal value of largest size. A coupling is the size of eQVzz/h, for the isotope's tabulated quadrupole moment Q (Stone, IAEA, INDC(NDS)-0833, 2021). A site's number counts its element's sites in the structure's order.", "Spin–orbit coupling is left out, which can move the gradients at and beside Hg. In our tests it moved some heavy elements' by next to nothing, and Bi's in Bi₂Se₃ by over half.", "Our tests had no ²H, and no ¹⁴N in a molecule. Where water or a CH₃, NH₃ or NH₄ group turns, a measured coupling is an average, and can be far smaller.", "The remaining notes are on the crystal's structure and ground state.", "In a crystal of molecules, the gap in r²SCAN+rVV10 was typically 35 to 45% narrower than by G₀W₀ in our tests."], "values": {"sites": {"N": {"Vzz_1e21_V_per_m2": -2.49, "asymmetry": 0.04, "isotope": "14N", "quadrupole_coupling_size_MHz": 1.23, "highest_NQR_line_MHz": 0.935}, "H1": {"Vzz_1e21_V_per_m2": 2.8, "asymmetry": 0.05, "isotope": "2H", "quadrupole_coupling_size_MHz": 0.193, "highest_NQR_line_MHz": 0.148}, "H2": {"Vzz_1e21_V_per_m2": 2.75, "asymmetry": 0.06, "isotope": "2H", "quadrupole_coupling_size_MHz": 0.19, "highest_NQR_line_MHz": 0.145}, "H3": {"Vzz_1e21_V_per_m2": 2.73, "asymmetry": 0.06, "isotope": "2H", "quadrupole_coupling_size_MHz": 0.189, "highest_NQR_line_MHz": 0.144}, "H4": {"Vzz_1e21_V_per_m2": 2.63, "asymmetry": 0.04, "isotope": "2H", "quadrupole_coupling_size_MHz": 0.182, "highest_NQR_line_MHz": 0.138}, "H5": {"Vzz_1e21_V_per_m2": 2.67, "asymmetry": 0.05, "isotope": "2H", "quadrupole_coupling_size_MHz": 0.184, "highest_NQR_line_MHz": 0.141}, "H6": {"Vzz_1e21_V_per_m2": 2.69, "asymmetry": 0.04, "isotope": "2H", "quadrupole_coupling_size_MHz": 0.186, "highest_NQR_line_MHz": 0.141}, "H7": {"Vzz_1e21_V_per_m2": 2.73, "asymmetry": 0.03, "isotope": "2H", "quadrupole_coupling_size_MHz": 0.189, "highest_NQR_line_MHz": 0.143}, "Hg1": {"Vzz_1e21_V_per_m2": -75.1, "asymmetry": 0.11, "Vzz_axis": "towards a neighbouring C", "isotope": "201Hg", "quadrupole_coupling_size_MHz": 702, "highest_NQR_line_MHz": 352}, "Hg2": {"Vzz_1e21_V_per_m2": -75.6, "asymmetry": 0.14, "Vzz_axis": "towards a neighbouring C", "isotope": "201Hg", "quadrupole_coupling_size_MHz": 707, "highest_NQR_line_MHz": 355}, "C1": {"Vzz_1e21_V_per_m2": 3.14, "asymmetry": 0.26}, "C2": {"Vzz_1e21_V_per_m2": 3.33, "asymmetry": 0.06}, "C3": {"Vzz_1e21_V_per_m2": -3.22, "asymmetry": 0.55}, "C4": {"Vzz_1e21_V_per_m2": 3.43, "asymmetry": 0.1}, "C5": {"Vzz_1e21_V_per_m2": 3.23, "asymmetry": 0.22}, "C6": {"Vzz_1e21_V_per_m2": 3.93, "asymmetry": 0.78}, "C7": {"Vzz_1e21_V_per_m2": 3.42, "asymmetry": 0.14}, "C8": {"Vzz_1e21_V_per_m2": 1.68, "asymmetry": 0.69}, "C9": {"Vzz_1e21_V_per_m2": 4.05, "asymmetry": 0.64}, "C10": {"Vzz_1e21_V_per_m2": 0.94, "asymmetry": 0.1}, "C11": {"Vzz_1e21_V_per_m2": 1.93, "asymmetry": 0.42}, "C12": {"Vzz_1e21_V_per_m2": 4.0, "asymmetry": 0.67}, "C13": {"Vzz_1e21_V_per_m2": 4.0, "asymmetry": 0.78}, "O1": {"Vzz_1e21_V_per_m2": -21.5, "asymmetry": 0.7, "isotope": "17O", "quadrupole_coupling_size_MHz": 13.3, "highest_NQR_line_MHz": 3.7}, "O2": {"Vzz_1e21_V_per_m2": -22.3, "asymmetry": 0.57, "isotope": "17O", "quadrupole_coupling_size_MHz": 13.8, "highest_NQR_line_MHz": 3.92}, "Cl1": {"Vzz_1e21_V_per_m2": 19.1, "asymmetry": 0.35, "isotope": "35Cl", "quadrupole_coupling_size_MHz": 37.7, "highest_NQR_line_MHz": 19.2}, "Cl2": {"Vzz_1e21_V_per_m2": 18.6, "asymmetry": 0.11, "isotope": "35Cl", "quadrupole_coupling_size_MHz": 36.8, "highest_NQR_line_MHz": 18.4}, "F1": {"Vzz_1e21_V_per_m2": 27.8, "asymmetry": 0.13}, "F2": {"Vzz_1e21_V_per_m2": 28.5, "asymmetry": 0.13}, "F3": {"Vzz_1e21_V_per_m2": 28.4, "asymmetry": 0.14}, "F4": {"Vzz_1e21_V_per_m2": 27.7, "asymmetry": 0.15}}}, "structure": {"cell": {"a": 6.906, "b": 7.388, "c": 15.089, "beta": 101.69}, "sites": [["N", "2a", 0.1336, -0.0079, 0.2908], ["H", "2a", 0.0572, 0.8943, 0.1177], ["H", "2a", 0.1072, 0.0857, 0.988], ["H", "2a", 0.2229, 0.401, 0.0151], ["H", "2a", 0.1846, 0.6627, 0.1961], ["H", "2a", 0.2473, 0.3343, 0.2995], ["H", "2a", 0.3305, 0.648, 0.1119], ["H", "2a", 0.4323, 0.5994, 0.2267], ["Hg", "2a", 0.1643, 0.0917, 0.626], ["Hg", "2a", 0.3524, 0.6612, 0.5588], ["C", "2a", 0.1089, 0.0323, 0.1276], ["C", "2a", 0.1357, 0.1403, 0.056], ["C", "2a", 0.154, 0.1059, 0.2141], ["C", "2a", 0.2007, 0.318, 0.0715], ["C", "2a", 0.2177, 0.2828, 0.2309], ["C", "2a", 0.2472, 0.9071, 0.8066], ["C", "2a", 0.2395, 0.3927, 0.1583], ["C", "2a", 0.2485, 0.8819, 0.7159], ["C", "2a", 0.3023, 0.7705, 0.8698], ["C", "2a", 0.3007, 0.5862, 0.1733], ["C", "2a", 0.3105, 0.7148, 0.6877], ["C", "2a", 0.3559, 0.6029, 0.8413], ["C", "2a", 0.3606, 0.5782, 0.7508], ["O", "2a", 0.0279, 0.8567, 0.2746], ["O", "2a", 0.222, 0.0359, 0.3664], ["Cl", "2a", 0.0784, 0.3162, 0.5157], ["Cl", "2a", 0.4103, 0.5999, 0.4148], ["F", "2a", 0.1951, 0.0673, 0.8371], ["F", "2a", 0.3033, 0.798, 0.9573], ["F", "2a", 0.405, 0.4694, 0.9011], ["F", "2a", 0.4219, 0.4159, 0.7265]], "relaxed_in": "r²SCAN+rVV10", "starting_structure": "a measured one from the Crystallography Open Database"}, "ground_state": {"method": "r²SCAN+rVV10", "program": "dft", "energy_above_hull_meV_per_atom": 427, "magnetic_order": "none"}, "notes_on_the_results": {"notes": ["We haven't compared a gradient at Hg1 and Hg2 with measurement, so the known error doesn't cover it.", "The remaining notes are on the crystal's structure and ground state.", "Its volume ends 6% smaller than in the measured structure from which it began. The calculation leaves out thermal and zero-point expansion."]}, "run_times": {"this_property": ["r²SCAN+rVV10 single point with electric field gradients (62 atoms, 60 k-points): 2.3 min on 4 vCPUs (Intel Xeon)."]}}